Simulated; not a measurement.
{"formula": "Li3AsO4", "space_group": "Pmn2_1", "property": "spontaneous polarisation and its reversal", "method": {"name": "r²SCAN, by the Berry phase along a path from a relaxed non-polar structure, at 0 K", "program": "The DFT code, with our own scripts for that structure, the path, the branch and the barrier", "known_error": "In our tests on 22 ferroelectric phases, the polarisation at 0 K was typically 28% from the one measured at finite temperature and usually too high, by half or more in all five with barriers under 5 meV per atom. At worst it was 6.6 times the measured one in SrBi₂Ta₂O₉ and 3.5 times in Sn₂P₂S₆, or 1.9 and 2.3 times other published values, which we took up only after seeing those misses. No measurement tests the barrier or the field."}, "notes": ["The polarisation is the change from the reference, a non-polar structure halfway to the reversed crystal, on the one branch that the Berry phase follows over 7 points of a path from there to the crystal, which are interpolated and not relaxed. It is the charge that this route carries, and one that moves other atoms, or turns whole molecules, can give another size or the opposite sign.", "The reference was relaxed with its symmetry held, and is given with its own axes, origin and order of sites.", "The shifts of the crystal's sites run from the reference to the crystal, and are measured from the mean of the O atoms.", "The reference is the top of the path. Another route could be easier.", "The ideal field comes from the path's steepest slope of the energy against the polarisation, with the whole crystal turning over at once. Real crystals switch at far lower fields, by moving the walls between domains, if they don't break down first.", "Of five far references that were found, DFT was given only the two that a learned potential, PET-OMat, chose after relaxing each itself. No value here is the potential's.", "The remaining notes are on the crystal's structure and ground state.", "The gap in r²SCAN is typically 20 to 30% too narrow, by our tests."], "caution": "Some of these results are doubtful; see the notes after them.", "structure": {"cell": {"a": 6.25, "b": 5.366, "c": 4.943}, "sites": [["Li", "2a", 0, 0.1655, 0], ["Li", "4b", 0.2478, 0.331, 0.4999], ["As", "2a", 0, 0.8296, 0.4924], ["O", "2a", 0, 0.1285, 0.602], ["O", "2a", 0, 0.8245, 0.1498], ["O", "4b", 0.2219, 0.6804, 0.6047]], "relaxed_in": "r²SCAN", "starting_structure": "a calculated one from the Materials Project"}, "values": {"spontaneous_polarisation_μC_per_cm2": 91.9, "switching_barrier_upper_bound_meV_per_atom": 128, "polar_well_depth_upper_bound_meV_per_atom": 128, "ideal_switching_field_upper_bound_MV_per_cm": 46.7, "its_components_along_the_axes_μC_per_cm2": {"c": -91.9}, "quanta_between_branches_μC_per_cm2": {"c": 47.8}, "shifts_along_the_polarisation_Å": {"Li1": 0.57, "Li2": 0.57, "As": 0.61, "O1": 0.07, "O2": -0.17, "O3": 0.05}, "reference_band_gap_eV": 3.6, "reference_energy_above_the_crystal_meV_per_atom": 128, "reference_structure": {"space_group": "Pmmn", "origin_choice": 2, "cell": {"a": 3.958, "b": 6.744, "c": 5.694}, "sites": [["Li", "2a", 0.25, 0.25, 0.1713], ["Li", "4e", 0.25, 0.5078, 0.6691], ["As", "2b", 0.25, 0.75, 0.1682], ["O", "2a", 0.25, 0.25, 0.8297], ["O", "2b", 0.25, 0.75, 0.8693], ["O", "4e", 0.25, 0.5328, 0.3189]]}}, "ground_state": {"method": "r²SCAN", "program": "dft", "energy_above_hull_meV_per_atom": 0, "magnetic_order": "none"}, "notes_on_the_results": {"notes": ["The path has a gap at every point that was calculated.", "The search went on to far references, which take a large shear, or a shift of over 1.2 Å for some atom or 0.56 Å as a root mean square. Their paths' values are printed only for comparison, since a real crystal may well not switch by so long a route.", "A far one, in space group Pmna, lies 357 meV per atom above the crystal. Its unrelaxed path's barrier is 396 meV per atom, and it carries 51.4 μC/cm².", "A far one, in space group P-1, lies 206 meV per atom above the crystal. Its unrelaxed path's barrier is 560 meV per atom, and it carries 99.2 μC/cm²."]}, "run_times": {"this_property": ["r²SCAN relaxation, 6 runs (16 atoms): from 8 s (64 k-points, 2 steps) to 28 s (72 k-points, 12 steps) on 4 vCPUs, summing to 1.7 min.", "r²SCAN relaxation, 2 runs (16 atoms): 7 s (72 k-points, 2 steps) and 18 s (60 k-points, 18 steps) on 16 vCPUs (AMD EPYC).", "r²SCAN single point, 3 runs (16 atoms): from 11 s (294 k-points) to 14 s (250 k-points) on 4 vCPUs (AMD EPYC), summing to 39 s.", "r²SCAN single point (16 atoms, 288 k-points): 13 s on 16 vCPUs (AMD EPYC).", "r²SCAN single point with band energies, 3 runs (16 atoms): from 7 s (60 k-points, bands at 106 k-points) to 11 s (72 k-points, bands at 260 k-points) on 16 vCPUs (AMD EPYC), summing to 27 s.", "r²SCAN single point with band energies, 3 runs (16 atoms): from 7 s (60 k-points, bands at 12 k-points) to 22 s (72 k-points, bands at 29 k-points) on 4 vCPUs (AMD EPYC), summing to 44 s.", "r²SCAN single point with Berry-phase polarisation, 19 runs (16 atoms): from 17 s (5×5×5 k-mesh) to 49 s (294 k-points) on 4 vCPUs (AMD EPYC), summing to 8.2 min.", "r²SCAN single point with Berry-phase polarisation, 10 runs (16 atoms, 294 k-points): 19 to 40 s each on 16 vCPUs (AMD EPYC), summing to 5.4 min.", "The learned potential PET-OMat, screening of polarisation-switching paths (16 atoms, 5 paths): 30 s on 4 vCPUs (Intel Xeon).", "Together these used 2.5 vCPU-hours."]}}